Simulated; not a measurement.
{"subject": "A step of wet etching: the Si–O bond of Si(CH₃)₃–OSi(OH)₃, attacked in water by F⁻ with NH₄⁺, with 3 further water molecules", "context": "The cluster is a free molecule that stands for one site of a silylated oxide or low-k film, with no lattice to hold it. The etchant is met in ammonium fluoride. Clusters and etchants are crossed systematically, so this needn't be a workable etch, and one step's rate isn't a film's etch rate.", "cluster_smiles": "C[Si:1](C)(C)[O:2][Si](O)(O)O", "etchant_smiles": "[F-:3].[NH4+]", "numbered_atoms": "1 is the centre, 2 leaves it, and 3 or an atom like it attacks. Protons on N, O, S and halogens are free to move, so the names are of the starting forms.", "total_charge": 0, "method": {"search": "A learned potential (OrbMol-v2), with a correction for the solvent that we fitted to DFT, searched at random for the complexes, intermediates and saddles, with protons passing directly or by way of the other molecules. It kept only paths on which the named etchant breaks the named bond, though a water may bind the centre too, and which leave the cluster's other bonds whole. So an attack by another of the molecules, on another bond or on a capping group may be faster. Most of that search ran on a quicker network that we taught to copy the potential, which then refined the lowest. All structures are closed shells, so no path by way of radicals, or of the solid's own electrons and holes, was searched.", "structures_and_vibrations": "B3LYP-D4 in PySCF, in a C-PCM continuum of water with SMD's radii (but at least 2 Å for metals), then converged the lowest candidates, followed each saddle downhill to both its ends by relaxations in short steps, and gave the vibrations, by differences of its forces. Its basis is def2-SVP on H to F, and def2-TZVP on heavier atoms without the main groups' f functions, with diffuse functions on N, chalcogens and halogens. Every structure, vibration and energy here is from DFT or beyond. ", "energies": "Final energies are single points by PySCF, in the def2-TZVPD basis with density fitting, in SMD's continuum of water at 25 °C, with SMD18's radii for Br and I and at least 2 Å for each metal. Elements past Kr have def2's scalar-relativistic core potentials, and there is no other relativity, no spin–orbit coupling and no counterpoise correction. The second continuum is C-PCM, with 1.2 times the van der Waals radii (1.32 Å for H, and at least 2.4 Å for metals) and no surface tensions. The values in a vacuum are on the same structures. There most ions with two or more negative charges don't bind their last electrons, which only the basis holds in. CCSD(T) is a composite estimate of its basis limit in a vacuum, with ωB97M-V's solvation energy added: Hartree–Fock in quadruple zeta, MP2's correlation extrapolated from triple and quadruple zeta (both by PySCF), and Psi4's DLPNO-CCSD(T) less its local MP2 in triple zeta, with its normal cut-offs, but for a tight one on pairs and looser ones on triples. The bases are jun-cc-pV(n+d)Z for H, B to F and Al to Cl, cc-pwCVnZ for the d block, and aug-cc-pwCVnZ less its highest diffuse shell for the heavier p block, with core potentials from Cu on. The d block's outer cores and the heavier p block's d shells are correlated, and other cores are frozen. On 14 small reactions of ours, the local approximation was 0.014 eV (0.6% of their mean size) from canonical CCSD(T) on average, and at most 0.04 eV (3%), and bound every complex a little too weakly.", "charges_and_bond_orders": "Charges, Wiberg's bond orders (both in intrinsic atomic orbitals) and frontier levels are ωB97M-V's in SMD. Atoms are numbered by their lines in that point's own structure, and angles are in degrees.", "free_energies": "A free energy adds to each method's energy the zero-point and thermal terms of a rigid rotor and harmonic oscillator, with Grimme's free-rotor entropy for soft modes, at 1 mol/L. Each state is the lowest arrangement that was found for it, with no symmetry number or entropy of conformers, so values are for one bond. Changes of conformer and of hydrogen bonds, the moves of protons away from an intermediate's centre or within the reactants' and products' complexes, and a metal's uptake of water are all taken to be fast.", "barriers_and_rates": "The barrier is the largest rise in free energy along the path, from the separate reactants, their complex, or any intermediate that is reached before that rise's top. B3LYP-D4, with estimated thermal terms, judges which minima off the path are so reached. But where such a minimum seemed deep enough to raise the barrier, and its way in lay within about 30 kJ/mol of that top, ωB97M-V at 25 °C settles it for all methods. Every method's barrier is along the path that is lowest by ωB97M-V, which needn't be its own lowest. Rates are Eyring's, with no tunnelling or recrossing. The continuum is that of pure water at 25 °C at every temperature, which is a rough stand-in for a hot or concentrated bath, and its own entropy is counted in the energy. Bringing molecules together costs a gas's entropy here, so a barrier from the separate reactants probably grows too fast with temperature, by roughly 15 kJ/mol in 100 K, and these rates give no reliable activation energy."}, "known_errors": "These calculations missed their check against measurements, in every method. On 31 measured rates of molecules in water, ωB97M-V's barriers are 13 kJ/mol (17%) off on average, which is over a hundredfold in rate. It orders 49 of 53 clearly different pairs of molecules' rates rightly, but its differences are about as far off as the measured ones are large. Against 19 etch rates of Si, Ge and their compounds, each taken as one site's barrier, it's 27 kJ/mol (30%) off, and orders only 16 of 21 clear pairs rightly, so it doesn't predict selectivities. Its 22 activation energies are 30 kJ/mol (51%) too low on average. No molecule tested an oxidation, fluoride's attack on Si, or any bond of Si or Ge but Si–O, and nothing tested HfO₂, ZrO₂, a low-k film or any III–V compound but AlN. For Si–O bonds, ωB97M-V's barriers are 13 kJ/mol (19%) too high on average for four methylsiloxanes with H₃O⁺ and OH⁻, but 30 (30%) too low against six etch rates of silica. In our own tests, three new searches in place of the one, with an earlier and less thorough way of following them up, moved 102 barriers by 4 kJ/mol (6%) on average, 13 of them by over 10, and by at most 26. Converging and vibrating the structures again in a triple-zeta basis on every atom moved 21 smaller cases' barriers by 1.2 kJ/mol (1.4%) on average, and by at most 4. The forces leave out the grid's response. Adding it, on a finer grid, moved 34 structures' free energies by 0.3 kJ/mol on average (0.4% of a typical barrier), and by at most 3.", "separate_reactants": {"about": "The zero of every level is the cluster alone at 1 mol/L, and the etchant together with its waters at 1 mol/L, each in the continuum. That leaves out the coming together of F⁻ and NH₄⁺ from a dilute bath, whose free energy is −6 kJ/mol by ωB97M-V at 1 mol/L, from three waters round each. The etchant's waters are arranged as in a further search, for forms with fewer hydrogen bonds, whose softer vibrations lower the free energy. ", "cluster": {"centre": "Si2", "centre's_charge": 1.6, "centre's_neighbours": [{"atoms": "Si2–O5", "group": "O(Si), which leaves", "length_ang": 1.676, "bond_order": 0.69, "charge": -1.01, "hydrogen_bonds_accepted": 0}, {"atoms": "Si2–C1", "group": "CH₃", "length_ang": 1.861, "bond_order": 0.84, "charge": -0.91, "angle_from_the_leaving_atom": 106}, {"atoms": "Si2–C3", "group": "CH₃", "length_ang": 1.864, "bond_order": 0.83, "charge": -0.92, "angle_from_the_leaving_atom": 108}, {"atoms": "Si2–C4", "group": "CH₃", "length_ang": 1.864, "bond_order": 0.83, "charge": -0.92, "angle_from_the_leaving_atom": 108}], "highest_filled_eV": -10.325, "lowest_empty_eV": 0.655, "imaginary_modes_counted_as_real_per_cm": ["32i"]}, "etchant_with_its_waters": {"molecules": "F⁻ + NH₄⁺ + 3 H₂O", "highest_filled_eV": -11.274, "imaginary_modes_counted_as_real_per_cm": ["50i", "33i", "23i", "15i"]}}, "mechanism": "associative: the centre takes a new group, and the bond breaks afterwards", "lowest_path_found": [{"point": "the reactants' complex", "molecules": "Si₂C₃H₁₂O₄ + F⁻ + NH₄⁺ + 3 H₂O", "free_energy_at_25_C_kJ_per_mol": {"ωB97M-V": 26.9, "PBE0-D3(BJ)": 16.6, "r²SCAN-D4": 17.4, "LC-ωPBE-D3(BJ)": 27.4, "ωB97M-V in C-PCM": 21.5}, "energy_without_thermal_terms_by_ωB97M-V_kJ_per_mol": -59.6, "centre": "Si2", "centre's_charge": 1.58, "centre's_neighbours": [{"atoms": "Si2–O5", "group": "O(Si), which leaves", "length_ang": 1.685, "bond_order": 0.68, "charge": -1.0, "hydrogen_bonds_accepted": 1}, {"atoms": "Si2–C1", "group": "CH₃", "length_ang": 1.863, "bond_order": 0.84, "charge": -0.91, "angle_from_the_leaving_atom": 109}, {"atoms": "Si2–C3", "group": "CH₃", "length_ang": 1.861, "bond_order": 0.84, "charge": -0.91, "angle_from_the_leaving_atom": 106}, {"atoms": "Si2–C4", "group": "CH₃", "length_ang": 1.863, "bond_order": 0.83, "charge": -0.91, "angle_from_the_leaving_atom": 107}]}, {"point": "saddle 1", "what": "Between the two ends of its descents, Si2–F10 forms.", "unstable_mode_per_cm": "110i", "that_mode_mostly_changes": ["Si2–F10"], "free_energy_at_25_C_kJ_per_mol": {"ωB97M-V": 87.8, "PBE0-D3(BJ)": 93.6, "r²SCAN-D4": 88.8, "LC-ωPBE-D3(BJ)": 97.8, "ωB97M-V in C-PCM": 84.4}, "energy_without_thermal_terms_by_ωB97M-V_kJ_per_mol": 3.7, "centre": "Si2", "centre's_charge": 1.54, "centre's_neighbours": [{"atoms": "Si2–O5", "group": "O(Si), which leaves", "length_ang": 1.792, "bond_order": 0.52, "charge": -1.02, "hydrogen_bonds_accepted": 1}, {"atoms": "Si2–C1", "group": "CH₃", "length_ang": 1.884, "bond_order": 0.83, "charge": -0.88, "angle_from_the_leaving_atom": 95}, {"atoms": "Si2–C3", "group": "CH₃", "length_ang": 1.875, "bond_order": 0.84, "charge": -0.88, "angle_from_the_leaving_atom": 99}, {"atoms": "Si2–C4", "group": "CH₃", "length_ang": 1.883, "bond_order": 0.84, "charge": -0.88, "angle_from_the_leaving_atom": 95}, {"atoms": "Si2–F10", "group": "F", "length_ang": 2.186, "bond_order": 0.21, "charge": -0.71, "hydrogen_bonds_accepted": 1, "angle_from_the_leaving_atom": 174}]}, {"point": "intermediate 1", "what": "an adduct", "molecules": "Si₂C₃H₁₂O₄F⁻ + NH₄⁺ + 3 H₂O", "free_energy_at_25_C_kJ_per_mol": {"ωB97M-V": 84.8, "PBE0-D3(BJ)": 91.0, "r²SCAN-D4": 86.1, "LC-ωPBE-D3(BJ)": 95.2, "ωB97M-V in C-PCM": 81.6}, "energy_without_thermal_terms_by_ωB97M-V_kJ_per_mol": -2.2, "centre": "Si2", "centre's_charge": 1.54, "centre's_neighbours": [{"atoms": "Si2–O5", "group": "O(Si), which leaves", "length_ang": 1.86, "bond_order": 0.45, "charge": -1.02, "hydrogen_bonds_accepted": 1}, {"atoms": "Si2–C1", "group": "CH₃", "length_ang": 1.893, "bond_order": 0.82, "charge": -0.88, "angle_from_the_leaving_atom": 90}, {"atoms": "Si2–C3", "group": "CH₃", "length_ang": 1.884, "bond_order": 0.83, "charge": -0.88, "angle_from_the_leaving_atom": 97}, {"atoms": "Si2–C4", "group": "CH₃", "length_ang": 1.889, "bond_order": 0.83, "charge": -0.88, "angle_from_the_leaving_atom": 92}, {"atoms": "Si2–F10", "group": "F", "length_ang": 1.952, "bond_order": 0.32, "charge": -0.68, "hydrogen_bonds_accepted": 1, "angle_from_the_leaving_atom": 174}]}, {"point": "saddle 2", "what": "Between the two ends of its descents, Si2–O5 breaks.", "unstable_mode_per_cm": "92i", "that_mode_mostly_changes": ["Si2–O5"], "free_energy_at_25_C_kJ_per_mol": {"ωB97M-V": 97.7, "PBE0-D3(BJ)": 99.9, "r²SCAN-D4": 96.3, "LC-ωPBE-D3(BJ)": 108.7, "ωB97M-V in C-PCM": 94.6}, "energy_without_thermal_terms_by_ωB97M-V_kJ_per_mol": 11.1, "centre": "Si2", "centre's_charge": 1.6, "centre's_neighbours": [{"atoms": "Si2–O5", "group": "O(Si), which leaves", "length_ang": 2.332, "bond_order": 0.2, "charge": -1.05, "hydrogen_bonds_accepted": 1}, {"atoms": "Si2–C1", "group": "CH₃", "length_ang": 1.876, "bond_order": 0.83, "charge": -0.89, "angle_from_the_leaving_atom": 84}, {"atoms": "Si2–C3", "group": "CH₃", "length_ang": 1.878, "bond_order": 0.83, "charge": -0.89, "angle_from_the_leaving_atom": 86}, {"atoms": "Si2–C4", "group": "CH₃", "length_ang": 1.88, "bond_order": 0.83, "charge": -0.88, "angle_from_the_leaving_atom": 82}, {"atoms": "Si2–F10", "group": "F", "length_ang": 1.728, "bond_order": 0.49, "charge": -0.66, "hydrogen_bonds_accepted": 0, "angle_from_the_leaving_atom": 177}]}, {"point": "the products' complex", "molecules": "SiC₃H₉F + SiH₃O₄⁻ + NH₄⁺ + 3 H₂O", "free_energy_at_25_C_kJ_per_mol": {"ωB97M-V": 51.8, "PBE0-D3(BJ)": 46.1, "r²SCAN-D4": 42.1, "LC-ωPBE-D3(BJ)": 56.8, "ωB97M-V in C-PCM": 57.7}, "energy_without_thermal_terms_by_ωB97M-V_kJ_per_mol": -22.0, "centre": "Si2", "centre's_charge": 1.64, "centre's_neighbours": [{"atoms": "Si2–O5", "group": "O(Si), which leaves", "length_ang": 4.474, "bond_order": 0, "charge": -1.04, "hydrogen_bonds_accepted": 3}, {"atoms": "Si2–C1", "group": "CH₃", "length_ang": 1.854, "bond_order": 0.85, "charge": -0.91}, {"atoms": "Si2–C3", "group": "CH₃", "length_ang": 1.854, "bond_order": 0.85, "charge": -0.92}, {"atoms": "Si2–C4", "group": "CH₃", "length_ang": 1.855, "bond_order": 0.85, "charge": -0.92}, {"atoms": "Si2–F10", "group": "F", "length_ang": 1.672, "bond_order": 0.57, "charge": -0.58, "hydrogen_bonds_accepted": 1}]}], "barrier": {"at_25_C_kJ_per_mol": {"ωB97M-V": 97.7, "PBE0-D3(BJ)": 99.9, "r²SCAN-D4": 96.3, "LC-ωPBE-D3(BJ)": 108.7, "ωB97M-V in C-PCM": 94.6}, "range_over_the_methods_kJ_per_mol": 14.1, "that_range_as_percent_of_ωB97M-V's_barrier": 14, "by_ωB97M-V_it_runs": "from the separate reactants to saddle 2", "its_parts_by_ωB97M-V_kJ_per_mol": {"energy_in_a_vacuum": -60.7, "the_continuum": 71.7, "zero_point_energy": 17.1, "thermal_enthalpy": -8.2, "minus_T_times_entropy": 77.7}, "the_same_rise_by_the_structures'_B3LYP-D4_kJ_per_mol": 105.9}, "rates": [{"celsius": 25, "barrier_by_ωB97M-V_kJ_per_mol": 97.7, "log10_of_the_rate_per_second_with_1_mol_per_L_of_etchant_with_its_parts_together": {"ωB97M-V": -4.3, "PBE0-D3(BJ)": -4.7, "r²SCAN-D4": -4.1, "LC-ωPBE-D3(BJ)": -6.3, "ωB97M-V in C-PCM": -3.8}}, {"celsius": 80, "barrier_by_ωB97M-V_kJ_per_mol": 111.3, "log10_of_the_rate_per_second_with_1_mol_per_L_of_etchant_with_its_parts_together": {"ωB97M-V": -3.6, "PBE0-D3(BJ)": -3.9, "r²SCAN-D4": -3.4, "LC-ωPBE-D3(BJ)": -5.2, "ωB97M-V in C-PCM": -3.1}}], "net_reaction": {"about": "That bond's reaction with the neutral reagent, between separate molecules in the continuum with no explicit water, each at 1 mol/L but for water, which is pure. Against eight measured equilibria, ωB97M-V's net reactions are 28 kJ/mol (109%) too favourable for the four in which HF replaces a borate's OH, and 6 (47%) off on average for the rest. Against the NBS tables (Wagman et al., J. Phys. Chem. Ref. Data 11, Suppl. 2, 1982), ωB97M-V in SMD hydrates a lone HF 14 kJ/mol (43%) too weakly, and a water 4 kJ/mol (16%) too strongly, which by itself makes the side with HF too high.", "smiles": "C[Si](C)(C)O[Si](O)(O)O + F >> C[Si](C)(C)F + O[Si](O)(O)O", "free_energy_at_25_C_kJ_per_mol": {"ωB97M-V": -38.7, "PBE0-D3(BJ)": -36.5, "r²SCAN-D4": -41.7, "LC-ωPBE-D3(BJ)": -35.2, "CCSD(T)": -36.7, "ωB97M-V in C-PCM": -35.7}, "energy_without_thermal_terms_by_ωB97M-V_kJ_per_mol": -29.1}, "other_saddles_or_held_points": {"about": "These are the structures' own B3LYP-D4 energies, with no thermal terms, above the reactants' complex. None is on the paths above.", "list": [{"between": ["the reactants' complex", "the products' complex"], "is_a_saddle": true, "energy_kJ_per_mol": 119.8, "changing_bonds_ang": ["Si–O 2.82"]}]}, "starts_in_the_search": 11189, "series": ["Si–OSi(OH)₃, with OH or CH₃ on the centre, in which what changes is the number of CH₃ groups on the centre", "Si(CH₃)₃–OSi(OH)₃ with each etchant"], "structures_ang": {"the separate cluster": ["C 0.528 1.488 2.069", "Si 0.647 0.422 0.548", "C 1.447 1.340 -0.864", "C 1.530 -1.180 0.903", "O -0.928 0.057 0.106", "Si -1.859 -0.747 -0.932", "O -2.754 -1.910 -0.203", "O -0.844 -1.360 -2.069", "O -3.027 0.198 -1.583", "H 0.018 0.955 2.888", "H -0.031 2.415 1.860", "H 1.535 1.771 2.421", "H 0.890 2.262 -1.099", "H 1.481 0.718 -1.773", "H 2.481 1.623 -0.605", "H 1.024 -1.739 1.708", "H 1.561 -1.822 0.007", "H 2.569 -0.990 1.221", "H -2.290 -2.606 0.285", "H -1.220 -1.874 -2.798", "H -2.757 0.979 -2.088"], "the reactants' complex": ["C 2.894 2.022 -0.490", "Si 1.047 1.884 -0.290", "C 0.129 2.821 -1.609", "C 0.506 2.402 1.415", "O 0.606 0.269 -0.478", "Si 1.224 -1.239 -0.353", "O 2.563 -1.415 -1.282", "O 1.598 -1.566 1.199", "O 0.147 -2.298 -0.968", "F -2.471 -1.630 1.848", "N -2.329 -0.088 -0.281", "O -1.914 -1.620 -2.687", "O -1.407 -3.647 0.660", "O -0.268 -0.869 2.970", "H 3.423 1.414 0.263", "H 3.215 3.069 -0.361", "H 3.215 1.689 -1.491", "H 0.342 3.901 -1.539", "H -0.960 2.682 -1.504", "H 0.424 2.479 -2.615", "H -0.573 2.224 1.555", "H 0.700 3.475 1.579", "H 1.051 1.835 2.188", "H 3.298 -0.795 -1.162", "H 0.924 -1.304 1.891", "H -0.405 -2.848 -0.331", "H -2.963 0.716 -0.257", "H -1.349 0.238 -0.297", "H -2.476 -0.636 -1.149", "H -2.465 -0.700 0.577", "H -1.120 -1.927 -2.191", "H -2.402 -2.428 -2.905", "H -1.845 -2.907 1.175", "H -0.921 -4.170 1.315", "H -1.146 -1.131 2.567", "H -0.295 0.097 3.036"], "saddle 1": ["C 0.433 0.505 1.403", "Si -0.465 1.178 -0.110", "C -1.870 2.383 0.193", "C 0.284 1.195 -1.837", "O -1.425 -0.311 -0.378", "Si -2.674 -1.133 0.209", "O -3.917 -0.200 0.752", "O -2.330 -2.031 1.531", "O -3.164 -2.083 -1.052", "F 0.895 2.868 0.157", "N 3.255 1.844 0.111", "O 3.131 -0.876 -0.810", "O 0.623 -2.089 -0.961", "O 0.016 -3.403 1.391", "H 0.888 1.288 2.024", "H -0.274 -0.068 2.024", "H 1.228 -0.195 1.098", "H -1.539 3.429 0.133", "H -2.308 2.217 1.191", "H -2.672 2.225 -0.546", "H -0.289 0.550 -2.521", "H 1.324 0.836 -1.835", "H 0.292 2.216 -2.245", "H -4.298 0.444 0.137", "H -1.484 -2.550 1.526", "H -3.878 -2.715 -0.880", "H 3.663 1.863 1.051", "H 3.875 2.359 -0.522", "H 3.189 0.852 -0.209", "H 2.276 2.302 0.128", "H 2.237 -1.289 -0.862", "H 3.645 -1.467 -0.239", "H -0.134 -1.460 -0.875", "H 0.477 -2.564 -1.793", "H 0.352 -3.016 0.547", "H 0.637 -3.101 2.071"], "intermediate 1": ["C 0.532 0.370 1.428", "Si -0.406 1.185 0.000", "C -1.895 2.265 0.409", "C 0.191 1.225 -1.792", "O -1.357 -0.387 -0.286", "Si -2.682 -1.086 0.290", "O -2.554 -2.718 0.306", "O -4.025 -0.713 -0.597", "O -3.055 -0.647 1.837", "F 0.755 2.731 0.269", "N 3.251 1.841 0.058", "O 3.133 -0.800 -0.977", "O 0.647 -2.028 -1.070", "O -0.106 -3.746 0.930", "H 1.054 1.089 2.075", "H -0.164 -0.216 2.049", "H 1.280 -0.339 1.037", "H -1.720 3.312 0.120", "H -2.090 2.257 1.496", "H -2.810 1.920 -0.097", "H -0.425 0.594 -2.449", "H 1.232 0.876 -1.877", "H 0.166 2.257 -2.175", "H -1.695 -3.113 0.601", "H -3.936 -0.726 -1.561", "H -3.155 0.295 2.034", "H 3.705 1.837 0.977", "H 3.814 2.409 -0.584", "H 3.196 0.860 -0.305", "H 2.279 2.251 0.145", "H 2.240 -1.222 -1.001", "H 3.688 -1.417 -0.477", "H -0.122 -1.432 -0.855", "H 0.463 -2.381 -1.953", "H 0.319 -3.193 0.230", "H 0.248 -3.410 1.767"], "saddle 2": ["C 0.301 -2.601 1.644", "Si -0.687 -1.069 2.085", "C -2.552 -1.192 1.903", "C 0.150 0.614 2.109", "O -0.634 -0.681 -0.215", "Si -1.521 0.251 -1.134", "O -2.553 -0.704 -2.023", "O -0.646 1.218 -2.163", "O -2.406 1.424 -0.363", "F -0.660 -1.306 3.796", "N 1.023 2.893 -0.624", "O 1.345 -0.087 -3.474", "O 3.191 1.170 -0.253", "O 1.793 -1.029 -0.976", "H 1.376 -2.363 1.586", "H 0.173 -3.369 2.425", "H -0.002 -3.029 0.679", "H -2.868 -1.522 0.905", "H -3.026 -0.218 2.113", "H -2.948 -1.907 2.643", "H -0.500 1.380 1.659", "H 1.081 0.593 1.524", "H 0.392 0.924 3.137", "H -3.163 -0.248 -2.622", "H 0.032 0.758 -2.724", "H -3.000 1.135 0.343", "H 0.569 3.068 0.279", "H 0.367 2.364 -1.244", "H 1.886 2.310 -0.474", "H 1.272 3.788 -1.055", "H 1.614 -0.568 -2.652", "H 1.037 -0.773 -4.085", "H 3.900 1.292 -0.902", "H 2.748 0.318 -0.506", "H 0.830 -0.924 -0.638", "H 2.087 -1.909 -0.701"], "the products' complex": ["C -0.942 -1.172 -2.588", "Si -1.125 -2.014 -0.947", "C -2.110 -3.583 -1.028", "C 0.486 -2.206 -0.048", "O 0.495 1.664 1.018", "Si -0.299 2.405 -0.154", "O -0.585 4.016 0.111", "O 0.486 2.317 -1.600", "O -1.855 1.859 -0.301", "F -2.027 -0.965 -0.007", "N -0.638 -0.134 2.545", "O 2.890 0.611 0.736", "O 1.327 3.108 3.127", "O 2.394 0.383 -1.930", "H -0.446 -0.195 -2.479", "H -1.922 -1.016 -3.068", "H -0.326 -1.794 -3.259", "H -3.093 -3.414 -1.496", "H -2.266 -4.006 -0.023", "H -1.569 -4.331 -1.632", "H 0.340 -2.669 0.941", "H 1.165 -2.851 -0.630", "H 0.977 -1.231 0.089", "H 0.184 4.603 0.080", "H 1.146 1.592 -1.736", "H -1.993 0.900 -0.220", "H -1.411 -0.574 2.033", "H -1.002 0.290 3.404", "H -0.170 0.622 1.912", "H 0.044 -0.858 2.795", "H 3.543 1.300 0.928", "H 1.994 1.050 0.866", "H 0.658 3.790 3.281", "H 0.995 2.605 2.334", "H 1.979 -0.481 -2.072", "H 2.676 0.379 -0.980"]}, "run_times": ["search by a learned potential (OrbMol-v2) plus a model of solvation (36 atoms): 580 s on 32 vCPUs (AMD EPYC).", "convergence of saddles, with the descents to their ends, by B3LYP-D4 in C-PCM water, in PySCF, 3 runs (36 atoms): 934 to 1,893 s each on 16 vCPUs (AMD EPYC).", "relaxation of the lowest candidates by B3LYP-D4 in C-PCM water, in PySCF, 3 runs (36 atoms): 561 to 1,012 s each on 16 vCPUs (AMD EPYC, Intel Xeon).", "vibrations by B3LYP-D4 in C-PCM water, in PySCF, 5 runs (36 atoms): 1,055 to 1,277 s each on 32 vCPUs (AMD EPYC).", "search by a learned potential (OrbMol-v2) plus a model of solvation, 3 runs (14 to 21 atoms): 19 to 397 s each on 16 vCPUs (AMD EPYC, Intel Xeon).", "relaxation of the lowest candidates by B3LYP-D4 in C-PCM water, in PySCF (21 atoms): 327 s on 8 vCPUs (AMD EPYC).", "vibrations by B3LYP-D4 in C-PCM water, in PySCF (21 atoms): 338 s on 16 vCPUs (AMD EPYC).", "relaxation of the lowest candidates by B3LYP-D4 in C-PCM water, in PySCF, 4 runs (2 to 15 atoms): 12 to 152 s each on 4 vCPUs (AMD EPYC).", "vibrations by B3LYP-D4 in C-PCM water, in PySCF, 4 runs (2 to 15 atoms): 7 to 250 s each on 4 vCPUs (AMD EPYC).", "search by a learned potential (OrbMol-v2) plus a model of solvation, 2 runs (2 to 9 atoms): 11 to 208 s each on 4 vCPUs (AMD EPYC).", "def2-TZVPD single points in PySCF, in four functionals in SMD water, and in ωB97M-V also in C-PCM and a vacuum, 5 runs (36 atoms): 946 to 1,184 s each on 8 vCPUs (AMD EPYC, Intel Xeon).", "def2-TZVPD single points in PySCF, in four functionals in SMD water, and in ωB97M-V also in C-PCM and a vacuum, 5 runs (2 to 21 atoms): 11 to 441 s each on 4 vCPUs (AMD EPYC, Intel Xeon)."]}